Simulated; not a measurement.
{"formula": "AuIrF6", "space_group": "P-1", "property": "refractive index and optical absorption", "method": {"name": "r²SCAN+rVV10 by independent particles, moved to HSE06's gap, without excitons, local fields, phonons or spin–orbit coupling", "program": "dft", "known_error": "We have no test on magnets, and in our tests on 54 other crystals with direct gaps over 1.2 eV, it missed the refractive index measured below the gap by 3% on average."}, "notes": ["Spin–orbit coupling, which is left out, may change the gap and this spectrum.", "The onsets share the error of HSE06's gap. In our one test on a magnet of a 4d or 5d metal HSE06's gap was about 2 eV wider than the measured one, and in 44 magnetic insulators of 3d metals it missed by 0.7 eV on average.", "Coordinates of k are in the reciprocal axes of the conventional cell.", "The remaining notes are on the crystal's structure and ground state.", "Without a U, the gap in r²SCAN+rVV10 of a compound with moments on an open d shell can be several times too narrow.", "The magnetic orders were compared without spin–orbit coupling, which is strong on Ir, and can change which is lowest.", "r²SCAN+rVV10 can choose the wrong magnetic order, or give one to a crystal that really has none."], "values": {"refractive_index_at_long_wavelengths": 2.34, "electronic_permittivity": 5.49, "refractive_index_at_589_nm": 2.72, "refractive_index_at_589_nm_by_polarisation": {"at 54° from c": 2.65, "at 30° from a": 1.81, "at 36° from c": 4.22}, "birefringence_at_long_wavelengths": 0.64, "birefringence_at_589_nm": 2.41, "abbe_number": null, "onset_of_direct_absorption_at_1_per_μm_eV": 1.8, "onset_above_band_gap_eV": 0.03, "onset_of_direct_absorption_at_10_per_μm_eV": 1.84, "direct_absorption_at_589_nm_per_μm": 33, "efficiency_of_an_ideal_solar_cell_0.5_μm_thick_by_direct_absorption_percent": 26.3}, "structure": {"cell": {"a": 4.876, "b": 5.008, "c": 5.435, "alpha": 71.52, "beta": 74.35, "gamma": 60.97}, "sites": [["Au", "1a", 0, 0, 0], ["Ir", "1h", 0.5, 0.5, 0.5], ["F", "2i", 0.1154, 0.7444, 0.6984], ["F", "2i", 0.2485, 0.5508, 0.2458], ["F", "2i", 0.4751, 0.129, 0.7172]], "relaxed_in": "r²SCAN+rVV10", "starting_structure": "a calculated one from the Alexandria database"}, "ground_state": {"method": "r²SCAN+rVV10", "program": "dft", "energy_above_hull_meV_per_atom": 41, "magnetic_order": "ferromagnetic", "kind_of_order_is_decided_in_this_method": false}, "notes_on_the_results": {"notes": ["Every transition is moved up by 1.33 eV, which makes the least direct gap 1.80 eV, as in HSE06. The band gap in HSE06 is 1.77 eV, and without phonons nothing is absorbed between the two.", "The transition across r²SCAN+rVV10's least direct gap, at a point near k = (0.12, 0.25, −0.41), is weak: its Kane energy 2|p|²/m is 0.10 eV, as a mean over polarisations. No transition at that point up to 3.0 eV higher has a mean Kane energy of 1 eV. But absorption is strong just above that gap, so the transition across the least direct gap doesn't describe the edge.", "The polarisations' onsets lie close together: their spread, from where one reaches 1 per μm to where all do, is 0.06 eV.", "Up to 9 eV, the mean ε₂, smoothed by 0.1 eV, has 5 peaks, of which the lowest in energy and the most prominent are 9.9 at 2.0 eV, 2.1 at 3.1 eV, 1.2 at 4.0 eV and 2.7 at 5.4 eV.", "Light of 589 nm lies above the direct gap, so the index there is the real part of a complex one, which we haven't tested and which can change fast with the wavelength. The mean index doesn't rise from 656 nm to 486, where it is 4.00 and 1.01, so it has no Abbe number.", "Sunlight (AM1.5G) offers 20.6 mA/cm² above the band gap of 1.77 eV, of which a film 500 nm thick on a mirror, with no reflection at its front, absorbs 19.5. With only the radiative loss of a perfect absorber with that gap, a film's efficiency would be 26.3%. That is as uncertain as the absorption near the edge.", "The shift exceeds the gap that it corrects, so the strength of the absorption near the edge is uncertain. Where that absorption is strong, the index is uncertain too, even at long wavelengths. In a magnet one shift for all transitions is crude, and those within an ion's own shell, which colour many such crystals, are missing. Local fields would lower the index and the absorption most for light polarised perpendicular to its layers. In our tests on four layered semiconductors, that index less the one within the layers was 0.2 to 0.6 too high, so a large birefringence may be half the real one, and a small one many times too small or of the wrong sign. If p, d or f levels of Au and Ir form a band edge, spin–orbit coupling mixes them, which can brighten a weak or forbidden transition, though not one that parity forbids.", "The remaining notes are on the crystal's structure and ground state.", "The crystal's relaxation began in space group C2/m with 8 atoms in the primitive cell, and didn't keep that symmetry."]}, "run_times": {"this_property": ["HSE06 single point with band energies (8 atoms, 72 k-points, bands at 12 k-points, spin-polarised): 31 s on 16 vCPUs (AMD EPYC).", "r²SCAN+rVV10 single point with independent-particle optics (8 atoms, 378 k-points, 189-point k-mesh for the optics, 70 bands, k·p interpolation between the k-points, spin-polarised): 33 s on 16 vCPUs (AMD EPYC).", "r²SCAN+rVV10 single point with independent-particle optics (8 atoms, 378 k-points, 1 k-point for the optics, 15 empty bands, spin-polarised): 44 s on 16 vCPUs (AMD EPYC).", "Together these used 29 vCPU-minutes."]}}